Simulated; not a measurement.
{"formula": "BaIn3Ge", "space_group": "I4mm", "property": "plasma frequency and Fermi velocity", "method": {"name": "r²SCAN", "program": "The DFT code and BoltzTraP2 26.3.1", "known_error": "In our tests on 28 metals, its plasma frequencies missed the measured ones by 13% in the median and were mostly too high, most of all in the magnets Fe and FeSn, at 1.7 and 2.6 times the measured."}, "notes": ["BoltzTraP2 interpolated the bands from 153 irreducible k-points. The sums over the Fermi surface are at 300 K, without spin–orbit coupling. The plasma frequency is Drude's, unscreened. All electrons are taken to have one mean free path λ, which isn't calculated. Correlations that make electrons heavier are left out."], "structure": {"cell": {"a": 5.077, "c": 11.135}, "sites": [["Ba", "2a", 0, 0, 0], ["In", "2a", 0, 0, 0.3792], ["In", "4b", 0, 0.5, 0.2415], ["Ge", "2a", 0, 0, 0.6218]], "relaxed_in": "r²SCAN", "starting_structure": "a calculated one from the Alexandria database"}, "values": {"plasma_frequency_eV": 4.12, "rms_fermi_velocity_1e5_m_per_s": 8.99, "resistivity_times_mean_free_path_1e-16_ohm_m2": 28.5, "lowest_plasma_frequency_eV": 1.75, "highest_plasma_frequency_eV": 4.89, "resistivity_times_mean_free_path_along_best_axis_1e-16_ohm_m2": 21.0, "resistivity_times_mean_free_path_along_worst_axis_1e-16_ohm_m2": 100}, "ground_state": {"method": "r²SCAN", "program": "dft", "energy_above_hull_meV_per_atom": 47, "magnetic_order": "none"}, "notes_on_the_results": {"notes": ["The plasma frequency is 4.89 eV in the ab plane and 1.75 along c, with a root mean square of 4.12. On their own k-mesh, these sums have 0.23 states per eV and atom at the Fermi level.", "The resistivity times λ is 21.0 × 10⁻¹⁶ Ω m² in the ab plane and 100 along c, with a harmonic mean of 28.5.", "The remaining notes are on the crystal's structure and ground state.", "The crystal's relaxation began in space group Imm2 with 5 atoms in the primitive cell, and ended within 0.03 Å of the higher symmetry of space group I4mm."]}, "run_times": {"this_property": ["r²SCAN single point with band energies, 2 runs (5 atoms, 400 k-points): 17 s (bands at 66 k-points) and 25 s (bands at 153 k-points) on 4 vCPUs (AMD EPYC).", "r²SCAN single point with band energies (5 atoms, 400 k-points, bands at 320 k-points): 18 s on 16 vCPUs (AMD EPYC).", "BoltzTraP2, band interpolation and Boltzmann transport, 2 runs (5 atoms, 4 bands): 7 s (66 irreducible k-points) and 8 s (153 irreducible k-points) on 4 vCPUs (Intel Xeon).", "Together these used 8.6 vCPU-minutes."]}}